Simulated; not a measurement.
{"formula": "Ti2TaRh5", "space_group": "Pbam", "property": "Bader charges", "method": {"name": "r²SCAN, with Bader's analysis of the density", "program": "our DFT code", "known_error": "In our tests on over 100 crystals, our DFT code's and VASP's mean charges of an element differed by 0.01 e in the median, and by about 0.3 e at most, in perchlorates, where our DFT code's match a calculation with all the electrons."}, "notes": ["Sites are numbered by element in the order of the structure's list, and are given only where an element's atoms differ by 0.05 e or more.", "A Bader charge is not an oxidation state: in a salt it's usually smaller, and in an alloy it also counts how the atoms share the space.", "Our own script averages the atoms' charges, and gives any maximum of the density on a bond between two like atoms of a non-metal or metalloid to those atoms.", "Electrons between the atoms, as in an electride, count as an atom's unless the density has a maximum there.", "The values leave out spin–orbit coupling."], "values": {"mean_charges_e": {"Ti": 1.54, "Ta": 1.48, "Rh": -0.91}, "charges_of_unlike_sites_e": {"Rh1": -0.89, "Rh2": -1.02, "Rh3": -0.82}, "mean_basin_volumes_Å3": {"Ti": 9.2, "Ta": 12.4, "Rh": 17.5}}, "structure": {"cell": {"a": 5.408, "b": 10.557, "c": 4.144}, "sites": [["Ti", "4g", 0.1622, 0.3539, 0], ["Ta", "2b", 0, 0, 0.5], ["Rh", "2d", 0, 0.5, 0.5], ["Rh", "4g", 0.1909, 0.1077, 0], ["Rh", "4h", 0.1015, 0.7632, 0.5]], "relaxed_in": "r²SCAN", "starting_structure": "a calculated one from the Alexandria database"}, "ground_state": {"method": "r²SCAN", "program": "our DFT code", "energy_above_hull_meV_per_atom": 17, "magnetic_order": "none"}, "run_times": {"this_property": ["Our DFT code, r²SCAN single point with Bader charges (16 atoms, 378 k-points): 19 s on 16 vCPUs (AMD EPYC)."]}}